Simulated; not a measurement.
{"formula": "La2MnGaO6", "space_group": "P2_1/c", "property": "a calculation that gave no result", "of": {"calculation": "magnetocrystalline anisotropy", "settings": {"functional": "r2SCAN", "self-consistent": false}}, "method": {"name": "magnetocrystalline anisotropy, for the crystal as relaxed in r²SCAN+U (U = 1.7 eV on Mn)", "program": "dft"}, "notes": ["The remaining notes are on the crystal's structure and ground state.", "In our tests on oxides, the gap in r²SCAN with a U missed measured ones by 0.5 eV on average, and was about as often too wide as too narrow.", "r²SCAN+U can choose the wrong magnetic order, or give one to a crystal that really has none."], "structure": {"cell": {"a": 5.471, "b": 5.462, "c": 9.683, "beta": 123.35}, "sites": [["La", "4e", 0.2407, 0.0257, 0.7483], ["Mn", "2a", 0, 0, 0], ["Ga", "2d", 0.5, 0, 0.5], ["O", "4e", 0.1763, 0.2247, 0.4603], ["O", "4e", 0.2319, 0.717, 0.4582], ["O", "4e", 0.3406, 0.0111, 0.2659]], "relaxed_in": "r²SCAN+U (U = 1.7 eV on Mn)", "starting_structure": "a calculated one from the Materials Project"}, "ground_state": {"method": "r²SCAN+U", "program": "dft", "energy_above_hull_meV_per_atom": 15, "magnetic_order": "ferromagnetic"}, "notes_on_the_results": {"notes": ["The anisotropy is not settled, since spin–orbit coupling cants the spins or mixes the levels too strongly for second variation to hold. Second variation gives K = 0.94 MJ/m³, which isn't given as a value. Spin–orbit coupling is added to the collinear state by second variation. In r²SCAN the spin moments within atomic spheres are Mn 3.26, O3 0.05 μB. This calculation leaves out the U, so its moments and gap differ from the ground state's. The net spin moment gives μ₀M = 0.39 T. Without spin–orbit coupling, and on a rough k-mesh, the gap is about 0.8 eV. The finest k-mesh has 600 points, with 137 empty bands and a smearing of 0.05 eV.", "The remaining notes are on the crystal's structure and ground state.", "The gap depends on the magnetic order: on the k-points of the final runs in r²SCAN+U, an order with opposed spins at +1.0 meV per Mn has a gap about 0.4 eV wider than the given order's."]}, "run_times": {"this_calculation": ["r²SCAN single point with force-theorem magnetic anisotropy, 3 runs (20 atoms, spin-polarised): from 33 s (75 k-points) to 2.1 min (75 k-points, 600-point k-mesh for the non-self-consistent bands) on 16 vCPUs (AMD EPYC), summing to 3.6 min.", "pymatgen, Ewald sums of magnetic dipoles: 2 s on 4 vCPUs (AMD EPYC).", "Together these used 59 vCPU-minutes."]}}